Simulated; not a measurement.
{"formula": "Rb2PbSnSb2", "space_group": "P3m1", "property": "effective masses", "method": {"name": "r²SCAN+rVV10 without spin–orbit coupling or phonons, as the bare bands' conductivity masses, averaged over each edge's carriers at 300 K", "program": "The DFT code and BoltzTraP2 26.3.1"}, "notes": ["A carrier's mass is the harmonic mean over directions.", "The distance to the next band is the least at one k-point, among the states within 0.1 eV of the edge.", "Spin–orbit coupling on its heavy atoms can change the masses markedly.", "Coordinates of k are in the reciprocal axes of the conventional cell.", "The remaining notes are on the crystal's structure and ground state.", "The ground state's two gaps alone don't show whether spin–orbit coupling has inverted the bands.", "Without spin–orbit coupling, the gap in r²SCAN+rVV10 of a compound of Pb, Bi or Po can be far wider than the real one, as it is in PbTe and Bi₂Te₃.", "With spin–orbit coupling a gap in r²SCAN+rVV10 is usually too narrow, unless the bands are inverted, so it needn't be nearer the real one than the gap without."], "caution": "Some of these results are doubtful; see the notes after them.", "values": {"electron_mass_mₑ": 0.17, "electron_masses_by_direction_mₑ": {"in the ab plane": 0.15, "along c": 0.25}, "electron_density_of_states_mass_mₑ": 0.18, "effective_density_of_conduction_states_at_300_K_per_cm3": 1.9e+18, "conduction_bottom_at": "Γ", "distance_to_the_next_conduction_band_eV": 0.33, "hole_mass_mₑ": 0.32, "hole_masses_by_direction_mₑ": {"in the ab plane": 0.54, "along c": 0.18}, "hole_density_of_states_mass_mₑ": 0.98, "effective_density_of_valence_states_at_300_K_per_cm3": 2.4e+19, "valence_top_at": "near k = (0.06, 0.01, 0)", "distance_to_the_next_valence_band_eV": 0.35}, "structure": {"cell": {"a": 4.487, "c": 13.391}, "sites": [["Rb", "1a", 0, 0, 0], ["Rb", "1b", "1/3", "2/3", 0.4993], ["Pb", "1c", "2/3", "1/3", 0.7028], ["Sn", "1c", "2/3", "1/3", 0.2067], ["Sb", "1a", 0, 0, 0.3102], ["Sb", "1b", "1/3", "2/3", 0.8119]], "relaxed_in": "r²SCAN+rVV10", "starting_structure": "a calculated one from the Open Quantum Materials Database"}, "ground_state": {"method": "r²SCAN+rVV10", "program": "dft", "energy_above_hull_meV_per_atom": 5, "magnetic_order": "none"}, "notes_on_the_results": {"notes": ["Spin–orbit coupling may invert these bands, which would make these masses false."], "on_the_method": {"known_error": "Spin–orbit coupling takes much of this crystal's gap, so these masses can be far off, which our tests don't cover."}}, "run_times": {"this_property": ["r²SCAN+rVV10 single point with band energies, 2 runs (6 atoms, 144 k-points): 5 s (bands at 1 k-point) and 6 s (bands at 27 k-points) on 4 vCPUs (AMD EPYC).", "r²SCAN+rVV10 single point with band energies, 5 runs (6 atoms, 144 k-points): from 11 s (bands at 125 k-points) to 26 s (bands at 254 k-points) on 16 vCPUs, summing to 83 s.", "BoltzTraP2, band interpolation and Boltzmann transport (6 atoms, 5 bands, 620 irreducible k-points): 14 s on 4 vCPUs (AMD EPYC).", "Together these used 24 vCPU-minutes."]}}